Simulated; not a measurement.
{"step": "Si3H8* → SiH3SiH2SiH2* + H*", "face": "ScSi(010)", "about": "Part of a network of reactions for the thermal atomic layer deposition of ScSi on itself. The slab was cut from the crystal at rev-vdW-DF2's lattice (a = 3.975, b = 9.870, c = 3.658 Å), and is 7.6 Å thick, with its lowest 50% of atoms held and Sc and Si outermost. In rev-vdW-DF2 it had the lowest surface energy of 26 endings of 9 low-index faces that aren't polar, each in its smallest cell, at chemical potentials midway between those of the film's equilibria with its two neighbouring solids. In rev-vdW-DF2's tests of this slab with Cl, CO and an adatom, a finer k-mesh than the energies' moved an energy of adsorption by up to 0.01 eV (0.6%), a wider cell (where the site was the same) by 0.007 eV (0.3%), and more held layers by 0.02 eV (1.1%), where the percentages are of those energies' mean size. Its low work function can bring the program's warning of density in the vacuum, but 7.5 Å more vacuum moved the energies of HN(CH₃)₂, CH₃ and Br by at most 0.001 eV (0.1% of their binding).", "method": "Plane-wave PAW DFT in our DFT code. rev-vdW-DF2 made the structures and vibrations, from starts that learned potentials proposed, and r²SCAN+rVV10, optB88-vdW and RPBE are single points on those structures. optB88-vdW is close kin to rev-vdW-DF2, so their agreement shows little, and RPBE has no dispersion, so it binds large fragments too weakly. A star marks what is adsorbed. Each fragment is alone in its cell on a clean face, where a film that grows is crowded and rough. Energies are electronic, with no zero-point energy unless they say so. The slab is Sc32Si32, with its lowest 32 atoms held, in a cell of 1.16 nm² by 25 Å, with a dipole correction. Its k-mesh is 2×2 shifted for structures and 3×3 for energies, which are extrapolated from a Gaussian smearing of 0.2 eV. Each energy had a search for lower electronic states. rev-vdW-DF2's also tested for a magnet, and the other methods have spin only where it found one. Wavenumbers are with the slab held still, so by the reduced mass the stretch of a bond to one of its atoms is too low, by up to about half where that atom is much the lighter. Reactants and products are each at their lowest found, and apart, from runs that aren't among those timed here. For a metal complex that any cycle doses, a whole silane, H2, O2, O3 and N2O, that is only among the forms in which it lands from the gas. Free molecules and solids were relaxed in rev-vdW-DF2 too, in cells and meshes of their own, and each method has one cutoff for them and the slab. Atoms count as bonded within 1.22 times the sum of their covalent radii plus 0.1 Å, and hollows of different stacking aren't told apart.", "search": "The learned potential PET-MAD began 18 scans and 40 guesses with the bonds half made, and refined the lowest, which it also tried at 24 other places. Another learned potential climbed from 32 copies of the lowest tops. DFT tried 3 of the lowest paths, and a lower one may exist. Moves between sites and conformers are taken to be faster than the step. One calculator jumped between all these structures, which is the likely cause of any warning on its trajectory's energy.", "known_errors": ["Against 15 barriers of small molecules on Ru, Rh, Ir and NiAl, derived from measurements (three are those of functionals that match molecular beams, one of them RPBE), the mean absolute error was 0.41 eV (46% of the mean size) in rev-vdW-DF2, 0.50 (55%) in r²SCAN+rVV10, 0.35 (39%) in optB88-vdW and 0.16 (18%) in RPBE. On average rev-vdW-DF2 put the 7 from the gas 0.56 eV (77%) too low, the 5 splittings on the surface 0.29 eV (31%) too low and the 3 recombinations 0.28 eV (22%) too high. In rev-vdW-DF2, 29 differences between them of over 0.2 eV (0.87 on average) were 58% off, and 86% had the right sign. So rev-vdW-DF2 missed our pass mark (0.2 eV and 25%, with differences under 50% off and 85% right in sign). RPBE met it. Trends between faces are barely tested. No measured case had a halogen, a precursor or a large ligand, or was on Mo or a silicide.", "A random 162 steps were searched again on PET-MAD alone, about three times as hard and from another seed. In rev-vdW-DF2 its top was over 0.1 eV lower (about 14% of a typical barrier) in 24, and that much higher in 11. Only 10 of the lower ones were converged saddles that lead to the products, and those were at most 0.5 eV lower.", "As a test of the program alone, VASP made r²SCAN+rVV10 single points on the same structures for 1099 steps of smaller fragments without spin. Its barriers differed from our DFT code's by a mean 0.004 eV (0.6% of their mean size), and by at most 0.03."], "outcome": "The top is a saddle that was converged on DFT's forces, with a negative curvature along its mode. DFT relaxations from its two sides gave the structures before and after it. Those could stop at 0.05 eV/Å, so either may be a shelf and no true minimum.", "top_above_the_reactants_eV": {"rev-vdW-DF2": 0.09, "r²SCAN+rVV10": 0.13, "optB88-vdW": 0.09, "RPBE": 0.09, "range": "0.04 eV, of values near zero (0.04 eV without RPBE)"}, "top_above_the_free_molecule_eV": {"rev-vdW-DF2": -2.18, "r²SCAN+rVV10": -2.23, "optB88-vdW": -2.13, "RPBE": -0.86, "range": "1.37 eV, 74% of their mean size (0.10 eV without RPBE)", "signs": "agree"}, "reaction_energy_eV": {"rev-vdW-DF2": -0.3, "r²SCAN+rVV10": -0.28, "optB88-vdW": -0.34, "RPBE": -0.34, "range": "0.06 eV, 19% of their mean size (0.06 eV without RPBE)", "signs": "agree"}, "rates": {"about": "By transition-state theory, at kT/h over the highest in free energy of the top and the two sides, with no tunnelling, diffusion or count of equivalent paths. Where two fragments meet, a constant is per site, and is to be multiplied by both coverages. The adsorbate's atoms vibrate harmonically on a rigid slab, with imaginary modes and those under 50 cm⁻¹ raised to that, which understates the entropy of what is loosely bound.", "°C": [200, 300, 400], "forward": {"rev-vdW-DF2_zero_point_change_to_the_top_eV": -0.07, "rev-vdW-DF2_prefactor_over_the_top_at_300_°C_per_s": "1.2e+13", "log10_rate_constant_per_s": {"rev-vdW-DF2": [12.8, 12.9, 13.0], "r²SCAN+rVV10": [12.3, 12.5, 12.7], "optB88-vdW": [12.8, 12.9, 13.0], "RPBE": [12.8, 12.9, 13.0], "range": [0.5, 0.4, 0.3], "range_without_RPBE": [0.5, 0.4, 0.3]}}, "backward": {"rev-vdW-DF2_zero_point_change_to_the_top_eV": -0.01, "rev-vdW-DF2_prefactor_over_the_top_at_300_°C_per_s": "3.3e+12", "log10_rate_constant_per_s": {"rev-vdW-DF2": [8.4, 9.2, 9.7], "r²SCAN+rVV10": [8.3, 9.0, 9.5], "optB88-vdW": [8.1, 8.9, 9.4], "RPBE": [8.1, 8.9, 9.4], "range": [0.3, 0.3, 0.3], "range_without_RPBE": [0.3, 0.3, 0.3]}}, "from_the_gas": {"about": "Of an ideal gas that is trapped at every collision, and then either leaves or takes this step, on 15 sites a nm².", "collisions_per_site_and_s_at_10_Pa": [8400.0, 7600.0, 7000.0], "log10_chance_per_collision": {"rev-vdW-DF2": [0.0, 0.0, 0.0], "r²SCAN+rVV10": [0.0, 0.0, 0.0], "optB88-vdW": [0.0, 0.0, 0.0], "RPBE": [0.0, 0.0, -0.1], "range": [0.0, 0.0, 0.1], "range_without_RPBE": [0.0, 0.0, 0.0]}}}, "in_rev-vdW-DF2": {"apart": {"Si3H8*": "Si to 2 Sc (×3); H to 1 Sc (×4)", "H*": "H to 2 Sc", "SiH3SiH2SiH2*": "Si to 2 Sc and 1 Si; H to 1 Sc (×4); Si to 2 Sc (×2)"}, "along_the_path": {"before": {"eV_against_the_top_on_the_structures_mesh": -0.08, "parting_Si1–H3_Å": 1.72, "bonded": "Si to 2 Sc (×3); H to 1 Sc (×4)"}, "top": {"eV_against_the_top_on_the_structures_mesh": 0.0, "parting_Si1–H3_Å": 2.19, "bonded": "Si to 2 Sc and 1 Si; H to 1 Sc (×5); Si to 1 Sc; Si to 2 Sc"}, "after": {"eV_against_the_top_on_the_structures_mesh": -0.03, "parting_Si1–H3_Å": 2.79, "bonded": "Si to 2 Sc; H to 1 Sc (×3); H to 2 Sc; Si to 1 Sc; Si to 2 Sc and 1 Si"}}, "at_the_top": {"bonds_to_the_slab_Å": {"Si1–Sc(s)": [2.73, 2.78], "Si1–Si(s)": [2.89], "H2–Sc(s)": [2.06], "H3–Sc(s)": [2.0], "Si5–Sc(s)": [3.16], "H6–Sc(s)": [2.26], "Si8–Sc(s)": [2.72, 2.82], "H9–Sc(s)": [1.95], "H10–Sc(s)": [2.0]}, "own_bonds_Å": {"Si1–H2": 1.59, "Si1–H4": 1.5, "Si1–Si5": 2.38, "Si5–H6": 1.58, "Si5–H7": 1.51, "Si5–Si8": 2.38, "Si8–H9": 1.72, "Si8–H10": 1.65, "Si8–H11": 1.5}, "bader_charge_e": -1.94, "bader_charges_e": {"Si1": 1.01, "Si5": 0.95, "Si8": 1.26}, "work_function_eV": {"clean": 2.93, "with_it": 3.9}, "d_band_centre_of_the_bonded_atoms_when_clean_eV": 1.38, "largest_move_of_a_slab_atom_Å": 0.2, "wavenumbers_cm-1": "206i 63 129 156 175 187 237 247 339 400 406 475 506 523 546 576 607 623 732 761 805 918 1053 1092 1100 1160 1300 1386 1630 1690 2071 2085 2095", "structure_Å": "Si1 0.00 0.00 2.00; H2 0.71 -1.43 2.05; H3 -0.53 2.06 1.46; H4 0.79 0.69 3.07; Si5 -2.15 -0.72 2.70; H6 -3.04 0.05 1.65; H7 -2.74 -0.13 3.96; Si8 -2.82 -2.93 2.10; H9 -4.45 -2.42 1.89; H10 -1.33 -3.63 2.00; H11 -3.26 -3.74 3.29; Si(s) 1.02 1.07 -0.49; Sc(s) 1.16 -1.61 0.05; Sc(s) -1.69 1.09 0.15; Sc(s) -4.16 -1.59 0.15; Sc(s) -1.35 -4.25 0.09"}}, "doubts": ["Some of these results are doubtful; see the notes after them."], "notes_on_the_results": {"doubts": ["On PET-MAD the molecule broke as it landed in 23 of 112 tries, so it probably also has a faster way to split than this one."]}, "run_times": ["a search for a fragment's poses with the learned potential PET-MAD (75 atoms): 835 s on 16 vCPUs (Intel Xeon).", "a search for a step's saddles with the learned potential PET-MAD (75 atoms): 593 s on 16 vCPUs (Intel Xeon).", "rev-vdW-DF2 search for a saddle and its ends in our DFT code, with the learned potential PET-MAD choosing the steps, 2 runs (75 atoms): 335 to 391 s each on 16 vCPUs (AMD EPYC, Intel Xeon).", "rev-vdW-DF2 relaxation of a slab in our DFT code (64 atoms): 66 s on 16 vCPUs (Intel Xeon).", "rev-vdW-DF2 single point on a slab in our DFT code, with a search for lower electronic states, 3 runs (64 to 75 atoms): 26 to 283 s each on 16 vCPUs (AMD EPYC, Intel Xeon).", "r²SCAN+rVV10 single point on a slab in our DFT code, with a search for lower electronic states, 2 runs (64 to 75 atoms): 99 to 279 s each on 16 vCPUs (AMD EPYC, Intel Xeon).", "optB88-vdW single point on a slab in our DFT code, with a search for lower electronic states, 2 runs (64 to 75 atoms): 34 to 105 s each on 16 vCPUs (AMD EPYC, Intel Xeon).", "RPBE single point on a slab in our DFT code, with a search for lower electronic states, 2 runs (64 to 75 atoms): 27 to 48 s each on 16 vCPUs (AMD EPYC, Intel Xeon).", "searches for saddles and their ends with a learned potential, and not DFT (75 atoms): 16 s on one shared H100.", "rev-vdW-DF2 force constants of an adsorbate by finite differences in our DFT code, 2 runs (75 atoms): 475 to 617 s each on 16 vCPUs (Intel Xeon)."]}